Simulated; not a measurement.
{"formula": "CeCr3(BO3)4", "space_group": "R32", "property": "magnetic ground state among collinear orders", "method": {"name": "r²SCAN+U (U = 1 eV on Ce and 1 eV on Cr)", "program": "dft", "known_error": "On oxides and halides with a U in our tests, it told rightly whether a magnet has a net moment or is an antiferromagnet in 158 of 184, missed measured ordered moments by 0.3 μB on average, and gave an order to 10 of 11 that really have none."}, "notes": ["The moments are spins alone, and a site's is that within a sphere whose radius is about 0.4 of its atom's shortest bond.", "The electrons with a U may settle in several states, and this is the lowest that a search found in this cell. The moment on Ce is the spin alone, without the orbital moment, which opposes the spin and is usually larger.", "In our tests on oxides, the gap in r²SCAN with a U missed measured ones by 0.5 eV on average, and was about as often too wide as too narrow."], "caution": "Some of these results are doubtful; see the notes after them.", "values": {"magnetic_order": "ferromagnetic", "kind_of_order_is_decided_in_this_method": true, "net_moment_μB_per_formula_unit": 10.0, "magnetisation_T": 0.59, "site_moments_μB": {"Ce": 0.96, "Cr": 2.43}, "list_of_orders": [{"order": "parallel spins", "energy_meV_per_magnetic_atom": 0}, {"order": "spins opposed in 2/3 of the Cr–Cr pairs at 3.11 Å and 1/3 of the Ce–Cr pairs at 3.77 Å", "energy_meV_per_magnetic_atom": 1.4}, {"order": "spins opposed in half of the Cr–Cr pairs at 3.11 Å and half of the Ce–Cr pairs at 3.77 Å", "energy_meV_per_magnetic_atom": 1.9}, {"order": "spins opposed in all of the Cr–Cr pairs at 3.11 Å and none of the Ce–Cr pairs at 3.77 Å", "energy_meV_per_magnetic_atom": 2.2}, {"order": "Ce opposed to Cr (spins opposed in none of the Cr–Cr pairs at 3.11 Å and all of the Ce–Cr pairs at 3.77 Å)", "energy_meV_per_magnetic_atom": 2.2}]}, "structure": {"cell": {"a": 9.544, "c": 7.57}, "sites": [["Ce", "3a", 0, 0, 0], ["Cr", "9d", 0.4436, 0, 0], ["B", "3b", 0, 0, 0.5], ["B", "9e", 0.5589, 0, 0.5], ["O", "9e", 0.1449, 0, 0.5], ["O", "9e", 0.4134, 0, 0.5], ["O", "18f", 0.0306, 0.8117, 0.1873]], "relaxed_in": "r²SCAN+U (U = 1 eV on Ce and 1 eV on Cr)", "starting_structure": "a calculated one from the Open Quantum Materials Database"}, "ground_state": {"method": "r²SCAN+U", "program": "dft", "energy_above_hull_meV_per_atom": 4}, "notes_on_the_results": {"notes": ["By their coarse meshes of k-points, the list's energies can be several meV off.", "This is the lowest state found from 14 collinear starts. The list's distances and energies, per Ce or Cr atom, are from rougher runs with fewer k-points, on the structure relaxed from parallel spins. With the two compared states relaxed and with the full k-points, the best other state lies 1.3 meV per Ce or Cr atom higher. The list leaves out further states, from +1.9 up."]}}